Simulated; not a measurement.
{"title": "Diffusion of K through WC, by W vacancies", "series": ["Guests in WC, on the W site", "K in conducting carbides, on a metal's site"], "method": "Plane-wave PAW DFT in our DFT code, in a neutral periodic cell of the ideal crystal, of fixed size, at 0 K, with no zero-point energy or spin–orbit coupling. The learned potentials PET-MAD-S 1.6 and PET-OMat-S 1.0 proposed starting structures, and give none of the values. r²SCAN relaxed them with quicker settings: a 2×2×2 k-mesh, a smearing of 0.2 eV, coarser grids, larger cores for a host's late metals, and plane waves that fade out around 390 eV. r²SCAN's energies are single points at those structures, on a 6×6×6 mesh (interpolated from a coarser one) with that cutoff at 390 eV and a search for lower electronic and magnetic states, and are extrapolated from a smearing of 0.1 eV to none. PBEsol, RPBE and optB86b-vdW gave single points on the coarse mesh, with spin only where r²SCAN has moments and with those structures stretched to each one's own lattice, and take r²SCAN's correction for the mesh.", "search": "As the barrier was high, each potential led a search of its own. In the one that is kept, the potential found 27 forms and tried 202 paths between them. Over both, r²SCAN made 61 relaxations, screened the saddles that could matter by single points, and made 61 climbing-image elastic bands, from bent starts. No saddle's vibrations were calculated. The search allows one vacancy, within 5.2 Å of the guest, and at most one host atom on a wrong site, so it leaves out clusters of vacancies. This is diffusion through the perfect lattice, while in a real film grain boundaries are often much faster.", "definitions": "The migration barrier is the highest saddle of the lowest path found on which the guest can travel without end, over the defect's lowest form. The pair has to travel as a whole, so the vacancy must also get round the guest, or leave it and come back. A binding energy is positive where the two attract. The activation energies are the highest saddle over the lone guest on its site, with and without the cost of making the vacancy, and hold at low temperature while few guests are paired. But where a vacancy costs less than the binding energy, most guests on these sites are paired in equilibrium, so the one with equilibrium vacancies counts from the pair, and equals the migration barrier. Clusters aren't allowed for. A guest that prefers another sort of site has to pay that difference too. A removed host atom goes to a reservoir at either of two limits. Each is where the host meets that pure element (body-centred cubic W; diamond) or, if that comes first, where the other element's vacancies cost nothing. Each method has its own limits, which are named as in r²SCAN. These are outer bounds, which ignore antisites, the host's other compounds and any that the guest would form. A relaxation volume is by how much the defect would swell the crystal at a fixed shape (which the bulk modulus also assumes), and directions are on the conventional cell's three axes.", "known_errors": "Against measurements, the main method's activation energies with equilibrium vacancies, taken at a pure element's chemical potential or midway between the two and not at these records' narrower limits, were 51% off on average (2.25 eV, and at worst 101% too high, for Mo in MoSi₂) for 10 cases in TiC, ZrC, NbC, NiAl, MoSi₂, TiSi₂, CoSi₂ and TiN, and 9 were too high. That misses our mark for the values. The other functionals erred alike. The cell's size and the search's limits explain a part. The rest, which wasn't tested, is probably that real samples are off stoichiometry, and diffuse by clusters of defects or along boundaries. So diffusion in a real film may be many decades faster. The barrier wasn't checked apart from the other terms. In tests, a final mesh 1.6 times as dense moved 9 barriers by 0.01 eV on average (0.4% of their size, and 0.03 eV at most), and 21 vacancies' formation energies by 0.03 eV on average (1.4% of their size, and 0.13 eV at most). Cells of twice the size moved 14 barriers by 0.09 eV on average (3.0% of their size, and 0.39 eV at most), and 12 vacancies' formation energies by 0.07 eV on average (2.3% of their size, and 0.29 eV at most). VASP in our DFT code's place moved 7 barriers by 0.01 eV on average (0.3% of their size, and 0.02 eV at most), and 4 vacancies' formation energies by 0.01 eV on average (0.3% of their size, and 0.02 eV at most). The search can miss a lower path or form. Of 53 routes that a test searched again, twice as hard and with other potentials, 4 ended with a saddle or a resting form over 0.1 eV lower, and 2 with one that much higher, by up to 23% of the barrier. Binding energies are less sure in proportion. The denser mesh moved 7 of them by 0.03 eV on average (9% of their size, and 0.06 eV at most), and the larger cells moved 10 by 0.04 eV (10%, and 0.14 eV at most).", "doubts": ["Some of these results are doubtful; see the notes after them."], "host": {"name": "WC", "structure": "WC type", "space_group": "P-6m2 (187)", "r²SCAN lattice constants, Å": [2.913, 2.913, 2.836], "r²SCAN bulk modulus, GPa": 404, "supercell": "128 sites, at least 11.34 Å from their images", "formation energy, eV per atom": {"r²SCAN": -0.23, "PBEsol": -0.25, "RPBE": -0.2, "optB86b-vdW": -0.25}, "r²SCAN mean Bader charges, e": {"W": 1.49, "C": -1.49}, "r²SCAN chemical potentials, in eV from the pure elements'": {"W-rich": {"W": 0.0, "C": -0.46}, "C-rich": {"W": -0.46, "C": 0.0}}}, "values": {"migration barrier, eV": {"r²SCAN": 5.39, "PBEsol": 5.61, "RPBE": 5.04, "optB86b-vdW": 5.22}, "vacancy's formation energy, eV": {"against pure W": {"r²SCAN": 6.5, "PBEsol": 6.75, "RPBE": 6.06, "optB86b-vdW": 6.54}, "W-rich": {"r²SCAN": 6.5, "PBEsol": 6.75, "RPBE": 6.06, "optB86b-vdW": 6.54}, "C-rich": {"r²SCAN": 6.04, "PBEsol": 6.26, "RPBE": 5.66, "optB86b-vdW": 6.05}}, "activation energy with equilibrium vacancies, eV": {"W-rich": {"r²SCAN": 8.47, "PBEsol": 8.78, "RPBE": 7.88, "optB86b-vdW": 8.51}, "C-rich": {"r²SCAN": 8.01, "PBEsol": 8.29, "RPBE": 7.48, "optB86b-vdW": 8.02}}, "binding energy of the lowest pair, eV": {"r²SCAN": 3.42, "PBEsol": 3.58, "RPBE": 3.22, "optB86b-vdW": 3.25}, "activation energy at a fixed concentration of vacancies, eV": {"r²SCAN": 1.96, "PBEsol": 2.03, "RPBE": 1.82, "optB86b-vdW": 1.97}, "r²SCAN binding energy of a pair 5.05 Å apart, partly with the quicker settings, eV": 0.38, "the path's highest hop that moves the guest": {"in which": "an atom of W moves 2.91 Å and the guest moves 2.2 Å", "its top over the lowest pair, eV": {"r²SCAN": 5.16, "PBEsol": 5.56, "RPBE": 4.96, "optB86b-vdW": 5.15}}, "directions": "That barrier is for travel within the (0 0 1) plane or any equivalent. A vacancy that goes further than 5.2 Å from the guest wasn't tried, and might open more directions at that barrier.", "migration barrier in all three dimensions (an upper bound), eV": {"r²SCAN": 5.41, "PBEsol": 5.61, "RPBE": 5.04, "optB86b-vdW": 5.22}, "agreement": "r²SCAN, PBEsol, RPBE and optB86b-vdW put the migration barrier from 5.04 to 5.61 eV, a spread of 11% of r²SCAN's value."}, "rates": {"about": "Each is log₁₀ of a rate in s⁻¹, as ν exp(−E/kT) with that functional's energy. ν is 3.6 THz, the frequency in a sine-shaped well of the limiting hop's r²SCAN height, length and mass. That leaves out the entropy and the number of equivalent hops, which can add two or more decades, and an error of 0.1 eV is 0.75 decades at 400 °C.", "one pair's passages over the highest saddle": {"100 °C": {"r²SCAN": -60.2, "PBEsol": -63.2, "RPBE": -55.5, "optB86b-vdW": -58.0}, "400 °C": {"r²SCAN": -27.8, "PBEsol": -29.5, "RPBE": -25.2, "optB86b-vdW": -26.5}, "800 °C": {"r²SCAN": -12.8, "PBEsol": -13.8, "RPBE": -11.1, "optB86b-vdW": -12.0}}}, "the lowest form, in r²SCAN": {"form": "The guest lies off the sites, 0.73 Å from the nearest. Empty or shared sites: W (0.7 Å from the guest), C (1.7 Å from the guest), C (1.7 Å from the guest), W (2.2 Å from the guest). An atom of C (2.6 Å from the guest) lies off the sites, 1.5 Å from an atom of C. An atom of C (2.9 Å from the guest) lies off the sites, 1.53 Å from an atom of C.", "guest's nearest atoms' distances, Å": {"C": [2.53, 2.55, 2.56, 2.75, 2.77, 2.94, 3.08, 3.26], "W": [2.59, 2.8, 2.94, 2.95, 3.21]}, "guest's Bader charge, e": 0.58, "guest's Bader volume, Å³": 13.0, "guest's moment, μB": 0.0, "relaxation volume, Å³": 0.6, "atoms around the guest (x y z from it, Å)": "C -0.72 1.92 1.49; C 2.43 -0.59 -0.52; C -0.73 1.94 -1.50; W 0.85 -2.45 -0.02; C -2.20 -0.74 1.48; C -2.22 -0.73 -1.49; W 0.74 2.70 -0.03; C 2.85 0.35 0.62; W -0.75 0.15 2.84; W -0.77 0.16 -2.84; C 2.25 1.64 1.31; W -2.16 -2.37 -0.01; C 2.17 1.92 -1.50; W -2.15 2.66 0.00"}, "the highest saddle, in r²SCAN": {"on a hop in which": "an atom of W moves 2.89 Å and an atom of C moves 1.84 Å", "guest's nearest atoms' distances, Å": {"C": [2.39, 2.43, 2.44, 2.5, 2.57, 2.62], "W": [2.75, 2.76, 2.8, 2.96, 3.01, 3.08]}, "guest's Bader charge, e": 0.56, "guest's Bader volume, Å³": 11.7, "guest's moment, μB": 0.0, "relaxation volume, Å³": 9.0, "atoms around the guest (x y z from it, Å)": "C 0.05 1.56 1.81; C 0.07 1.24 -2.10; C 1.67 -1.27 -1.25; C -1.66 -1.32 -1.32; C -1.50 -1.18 1.72; C 1.57 -1.15 1.75; W -1.44 2.31 0.32; W -0.10 -0.64 -2.68; W 1.53 2.32 0.32; W -2.93 -0.31 0.28; W 2.98 -0.30 0.29; W 0.04 -0.27 3.07; W -1.44 -2.81 0.19; W 1.54 -2.82 0.27; C -2.87 1.40 -1.11; C 2.94 1.41 -1.12"}, "path": {"about": "Energies here are r²SCAN's with the quicker settings, over form A, which is the lowest with the final ones. These hops can be repeated without end, and each round advances the guest by 2.91 Å along [0 1 0] on average.", "forms": {"A": {"energy, eV": 0.0, "form": "The guest lies off the sites, 0.73 Å from the nearest. Empty or shared sites: W (0.7 Å from the guest), C (1.7 Å from the guest), C (1.7 Å from the guest), W (2.2 Å from the guest). An atom of C (2.6 Å from the guest) lies off the sites, 1.5 Å from an atom of C. An atom of C (2.9 Å from the guest) lies off the sites, 1.53 Å from an atom of C."}, "B": {"energy, eV": 1.96, "form": "The guest lies off the sites, 0.93 Å from the nearest. Empty or shared sites: W (0.9 Å from the guest), C (1.7 Å from the guest), C (1.7 Å from the guest), W (2.0 Å from the guest). An atom of C (2.7 Å from the guest) lies off the sites, 1.48 Å from an atom of C. An atom of C (2.7 Å from the guest) lies off the sites, 1.48 Å from an atom of C."}, "C": {"energy, eV": 1.18, "form": "The guest lies off the sites, 0.86 Å from the nearest. Empty or shared sites: W (0.9 Å from the guest), C (1.5 Å from the guest), W (2.2 Å from the guest). An atom of C (2.7 Å from the guest) lies off the sites, 1.47 Å from an atom of C."}, "D": {"energy, eV": 1.52, "form": "The guest lies off the sites, 1.0 Å from the nearest. Empty or shared sites: W (1.0 Å from the guest), C (1.4 Å from the guest), W (2.0 Å from the guest). An atom of C (3.0 Å from the guest) lies off the sites, 1.44 Å from an atom of C."}, "E": {"energy, eV": 3.0, "form": "The guest is on a site of W, 0.16 Å from its centre. Empty site: W (3.9 Å from the guest)."}, "F": {"energy, eV": 1.11, "form": "The guest lies off the sites, 0.84 Å from the nearest. Empty or shared sites: W (0.8 Å from the guest), C (1.5 Å from the guest), W (2.1 Å from the guest). An atom of C (2.5 Å from the guest) lies off the sites, 1.38 Å from an atom of C."}, "G": {"energy, eV": 1.56, "form": "The guest lies off the sites, 1.51 Å from the nearest. Empty sites: W (1.5 Å from the guest), W (1.5 Å from the guest)."}}, "hops": [{"from": "A", "to": "B", "in which": "an atom of C moves 1.89 Å and an atom of C moves 1.1 Å", "top, eV": 2.96}, {"from": "B", "to": "C", "in which": "an atom of C moves 1.39 Å", "top, eV": 2.3}, {"from": "C", "to": "D", "in which": "an atom of C moves 2.06 Å", "top, eV": 2.36}, {"from": "D", "to": "E", "in which": "an atom of C moves 2.63 Å and an atom of W moves 2.63 Å", "top, eV": 4.65}, {"from": "E", "to": "F", "in which": "an atom of W moves 2.89 Å and an atom of C moves 1.84 Å", "top, eV": 5.37}, {"from": "F", "to": "E", "in which": "an atom of W moves 2.89 Å and an atom of C moves 1.84 Å", "top, eV": 5.37}, {"from": "E", "to": "D", "in which": "an atom of C moves 2.63 Å and an atom of W moves 2.63 Å", "top, eV": 4.65}, {"from": "D", "to": "C", "in which": "an atom of C moves 2.06 Å", "top, eV": 2.36}, {"from": "C", "to": "G", "in which": "an atom of C moves 1.55 Å", "top, eV": 2.09}, {"from": "G", "to": "G", "in which": "an atom of W moves 2.91 Å and the guest moves 2.2 Å", "top, eV": 5.12}, {"from": "G", "to": "C", "in which": "an atom of C moves 1.55 Å", "top, eV": 2.09}, {"from": "C", "to": "B", "in which": "an atom of C moves 1.39 Å", "top, eV": 2.3}, {"from": "B", "to": "A", "in which": "an atom of C moves 1.89 Å and an atom of C moves 1.1 Å", "top, eV": 2.96}]}, "notes_on_the_results": {"doubts": ["In r²SCAN the guest and a vacancy on the W sites still attract by 0.38 eV when 5.05 Å apart. If that comes from the cell's size, that site's solution, binding and activation energies are off by up to as much.", "The host's atoms are arranged otherwise in the lowest pair than round the lone vacancy. The other methods take r²SCAN's choice for each, which may itself make their binding energies differ."]}, "run_times": ["r²SCAN relaxation of the perfect supercell, in our DFT code (128 atoms): 47 s on 16 vCPUs (AMD EPYC).", "r²SCAN single points at the full cutoff, on the fine mesh with a search for lower electronic states, and on the coarse mesh, in our DFT code, 2 runs (127 to 128 atoms): 577 to 744 s each on 16 vCPUs (AMD EPYC).", "single points in PBEsol, RPBE, optB86b-vdW, in our DFT code, 2 runs (127 to 128 atoms): 96 to 97 s each on 8 vCPUs (AMD EPYC).", "relaxations of a reference crystal or molecule in each functional, in our DFT code, 8 runs (1 to 8 atoms): 4 to 17 s each on 8 vCPUs (AMD EPYC).", "a search for forms and paths with the learned potential PET-OMat-S 1.0, which only proposes structures (127 atoms): 1,208 s on 8 vCPUs (Intel Xeon).", "a stretch of the search for the lowest path, which is many r²SCAN relaxations and elastic bands, in our DFT code, 2 runs (127 atoms): 622 to 1,004 s each on one H100.", "a search for forms and paths with the learned potential PET-MAD-S 1.6, which only proposes structures (127 atoms): 4,768 s on 8 vCPUs (AMD EPYC).", "r²SCAN single points at the full cutoff, on the fine mesh with a search for lower electronic states, and on the coarse mesh, in our DFT code, 5 runs (127 to 128 atoms): 37 to 87 s each on one H100.", "single points in PBEsol, RPBE, optB86b-vdW, in our DFT code, 2 runs (127 to 128 atoms): 23 to 51 s each on one H100.", "a search for single sites' forms with the learned potential PET-OMat-S 1.0, which only proposes structures, 2 runs (127 to 128 atoms): 67 to 351 s each on 4 vCPUs (AMD EPYC).", "r²SCAN relaxations of one site, in our DFT code, 2 runs (127 to 128 atoms): 47 to 85 s each on 8 vCPUs (AMD EPYC, AMD EPYC 9755)."]}